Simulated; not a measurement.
{"formula": "Y5Nb2O12", "space_group": "C2/m", "property": "infrared spectrum", "method": {"name": "r²SCAN, from the harmonic vibrations at Γ and the Born charges, with those charges from Berry phases, and with the electronic permittivity in HSE06", "program": "dft", "known_error": "In our tests of r²SCAN on 200 measured infrared and Raman lines of 41 crystals, half of the frequencies were within 1.6% and nine in ten within 7%, soft ones worst, but no intensity was compared with a measurement; none of those tests was on a magnet."}, "notes": ["In our tests HSE06's electronic permittivity was 5% below the measured one in MnO, and 7 to 25% below PBEsol+U's in four oxides.", "By symmetry, the optical modes are 15Ag + 12Bg, seen in Raman spectra alone; and 11Au + 16Bu, seen in infrared spectra alone.", "The magnetic order has less symmetry than the atoms, and the modes are averaged over its domains, so any splitting that it causes is left out.", "The lines are at their harmonic, transverse frequencies. Stability away from Γ wasn't calculated. Intensities are areas, averaged over directions and for a mole of the formula as it's written. A relative one has the largest as 100, and is null where symmetry forbids the line. Brackets give the direction of the field that is absorbed. Only the main shares of the kinetic energy are given. A line with no motion named may still stretch bonds.", "The remaining notes are on the crystal's structure and ground state.", "r²SCAN can choose the wrong magnetic order, or give one to a crystal that really has none."], "caution": "Some of these results are doubtful; see the notes after them.", "structure": {"cell": {"a": 12.321, "b": 5.88, "c": 7.391, "beta": 107.57}, "sites": [["Y", "2a", 0, 0, 0], ["Y", "4i", 0.3021, 0, 0.1372], ["Y", "4i", 0.3095, 0, 0.6753], ["Nb", "4h", 0, 0.2368, 0.5], ["O", "4i", 0.0008, 0, 0.3043], ["O", "4i", 0.4993, 0, 0.6903], ["O", "8j", 0.1541, 0.2509, 0.074], ["O", "8j", 0.1652, 0.2652, 0.5846]], "relaxed_in": "r²SCAN", "starting_structure": "a calculated one from the Alexandria database"}, "values": {"infrared_active_lines": 27, "strongest_line_cm-1": 257, "its_intensity_km_per_mol": 2049, "total_intensity_km_per_mol": 19011, "highest_polar_longitudinal_frequency_cm-1": 759, "lines": [{"frequency_cm-1": 97, "symmetry": "Au (∥ b)", "relative_intensity": 0, "raman_active": false, "kinetic_energy": "Nb 56%, Y 33%"}, {"frequency_cm-1": 114, "symmetry": "Bu (⊥ b)", "relative_intensity": 1, "raman_active": false, "kinetic_energy": "Y 71%, Nb 22%"}, {"frequency_cm-1": 117, "symmetry": "Bg", "relative_intensity": null, "raman_active": true, "kinetic_energy": "Nb 49%, Y 46%"}, {"frequency_cm-1": 136, "symmetry": "Ag", "relative_intensity": null, "raman_active": true, "kinetic_energy": "Y 95%"}, {"frequency_cm-1": 150, "symmetry": "Au (∥ b)", "relative_intensity": 8, "raman_active": false, "kinetic_energy": "Y 92%"}, {"frequency_cm-1": 152, "symmetry": "Bg", "relative_intensity": null, "raman_active": true, "kinetic_energy": "Nb 66%, Y 29%"}, {"frequency_cm-1": 152, "symmetry": "Bu (⊥ b)", "relative_intensity": 8, "raman_active": false, "kinetic_energy": "Y 72%, Nb 20%"}, {"frequency_cm-1": 168, "symmetry": "Au (∥ b)", "relative_intensity": 5, "raman_active": false, "kinetic_energy": "Y 86%"}, {"frequency_cm-1": 176, "symmetry": "Ag", "relative_intensity": null, "raman_active": true, "kinetic_energy": "Y 97%"}, {"frequency_cm-1": 182, "symmetry": "Bu (⊥ b)", "relative_intensity": 9, "raman_active": false, "kinetic_energy": "Y 54%, O 44%"}, {"frequency_cm-1": 187, "symmetry": "Ag", "relative_intensity": null, "raman_active": true, "kinetic_energy": "Y 77%, O 18%"}, {"frequency_cm-1": 188, "symmetry": "Bu (⊥ b)", "relative_intensity": 4, "raman_active": false, "kinetic_energy": "Y 73%, O 27%"}, {"frequency_cm-1": 191, "symmetry": "Bg", "relative_intensity": null, "raman_active": true, "kinetic_energy": "Y 48%, Nb 38%"}, {"frequency_cm-1": 200, "symmetry": "Ag", "relative_intensity": null, "raman_active": true, "kinetic_energy": "O 65%, Y 32%"}, {"frequency_cm-1": 227, "symmetry": "Bu (⊥ b)", "relative_intensity": 36, "raman_active": false, "kinetic_energy": "Y 66%, O 27%"}, {"frequency_cm-1": 247, "symmetry": "Bg", "relative_intensity": null, "raman_active": true, "kinetic_energy": "O 74%, Y 19%"}, {"frequency_cm-1": 247, "symmetry": "Ag", "relative_intensity": null, "raman_active": true, "kinetic_energy": "Y 61%, O 25%"}, {"frequency_cm-1": 253, "symmetry": "Bu (⊥ b)", "relative_intensity": 58, "raman_active": false, "kinetic_energy": "Y 65%, O 21%"}, {"frequency_cm-1": 257, "symmetry": "Au (∥ b)", "relative_intensity": 100, "raman_active": false, "kinetic_energy": "O 81%"}, {"frequency_cm-1": 267, "symmetry": "Bg", "relative_intensity": null, "raman_active": true, "kinetic_energy": "O 64%, Y 31%"}, {"frequency_cm-1": 285, "symmetry": "Au (∥ b)", "relative_intensity": 61, "raman_active": false, "kinetic_energy": "O 93%"}, {"frequency_cm-1": 289, "symmetry": "Ag", "relative_intensity": null, "raman_active": true, "kinetic_energy": "Nb 48%, O 31%, Y 21%"}, {"frequency_cm-1": 290, "symmetry": "Bu (⊥ b)", "relative_intensity": 37, "raman_active": false, "kinetic_energy": "O 60%, Y 24%, Nb 17%"}, {"frequency_cm-1": 299, "symmetry": "Au (∥ b)", "relative_intensity": 7, "raman_active": false, "kinetic_energy": "O 98%"}, {"frequency_cm-1": 304, "symmetry": "Bg", "relative_intensity": null, "raman_active": true, "kinetic_energy": "O 77%"}, {"frequency_cm-1": 309, "symmetry": "Bu (⊥ b)", "relative_intensity": 53, "raman_active": false, "kinetic_energy": "O 59%, Y 27%"}, {"frequency_cm-1": 324, "symmetry": "Au (∥ b)", "relative_intensity": 60, "raman_active": false, "kinetic_energy": "O 89%"}, {"frequency_cm-1": 333, "symmetry": "Bg", "relative_intensity": null, "raman_active": true, "kinetic_energy": "O 79%"}, {"frequency_cm-1": 341, "symmetry": "Bu (⊥ b)", "relative_intensity": 73, "raman_active": false, "kinetic_energy": "O 67%, Y 31%"}, {"frequency_cm-1": 351, "symmetry": "Au (∥ b)", "relative_intensity": 8, "raman_active": false, "kinetic_energy": "O 99%"}, {"frequency_cm-1": 354, "symmetry": "Ag", "relative_intensity": null, "raman_active": true, "kinetic_energy": "O 93%"}, {"frequency_cm-1": 374, "symmetry": "Bg", "relative_intensity": null, "raman_active": true, "kinetic_energy": "O 99%"}, {"frequency_cm-1": 376, "symmetry": "Ag", "relative_intensity": null, "raman_active": true, "kinetic_energy": "O 93%"}, {"frequency_cm-1": 377, "symmetry": "Bu (⊥ b)", "relative_intensity": 89, "raman_active": false, "kinetic_energy": "O 83%"}, {"frequency_cm-1": 387, "symmetry": "Au (∥ b)", "relative_intensity": 18, "raman_active": false, "kinetic_energy": "O 92%", "motion": "stretches Nb–O"}, {"frequency_cm-1": 398, "symmetry": "Bg", "relative_intensity": null, "raman_active": true, "kinetic_energy": "O 99%"}, {"frequency_cm-1": 417, "symmetry": "Ag", "relative_intensity": null, "raman_active": true, "kinetic_energy": "O 89%"}, {"frequency_cm-1": 425, "symmetry": "Bu (⊥ b)", "relative_intensity": 42, "raman_active": false, "kinetic_energy": "O 97%"}, {"frequency_cm-1": 442, "symmetry": "Ag", "relative_intensity": null, "raman_active": true, "kinetic_energy": "O 98%"}, {"frequency_cm-1": 456, "symmetry": "Au (∥ b)", "relative_intensity": 51, "raman_active": false, "kinetic_energy": "O 99%", "motion": "stretches Nb–O"}, {"frequency_cm-1": 459, "symmetry": "Bg", "relative_intensity": null, "raman_active": true, "kinetic_energy": "O 99%", "motion": "stretches Nb–O"}, {"frequency_cm-1": 465, "symmetry": "Bg", "relative_intensity": null, "raman_active": true, "kinetic_energy": "O 98%", "motion": "stretches Nb–O"}, {"frequency_cm-1": 468, "symmetry": "Bu (⊥ b)", "relative_intensity": 14, "raman_active": false, "kinetic_energy": "O 94%"}, {"frequency_cm-1": 488, "symmetry": "Ag", "relative_intensity": null, "raman_active": true, "kinetic_energy": "O 99%"}, {"frequency_cm-1": 492, "symmetry": "Bu (⊥ b)", "relative_intensity": 19, "raman_active": false, "kinetic_energy": "O 90%", "motion": "stretches Nb–O"}, {"frequency_cm-1": 511, "symmetry": "Ag", "relative_intensity": null, "raman_active": true, "kinetic_energy": "O 87%", "motion": "stretches Nb–O"}, {"frequency_cm-1": 529, "symmetry": "Ag", "relative_intensity": null, "raman_active": true, "kinetic_energy": "O 99%"}, {"frequency_cm-1": 556, "symmetry": "Bu (⊥ b)", "relative_intensity": 16, "raman_active": false, "kinetic_energy": "O 95%"}, {"frequency_cm-1": 591, "symmetry": "Bg", "relative_intensity": null, "raman_active": true, "kinetic_energy": "O 87%", "motion": "stretches Nb–O"}, {"frequency_cm-1": 600, "symmetry": "Bu (⊥ b)", "relative_intensity": 73, "raman_active": false, "kinetic_energy": "O 92%", "motion": "stretches Nb–O"}, {"frequency_cm-1": 651, "symmetry": "Au (∥ b)", "relative_intensity": 16, "raman_active": false, "kinetic_energy": "O 100%", "motion": "stretches Nb–O"}, {"frequency_cm-1": 662, "symmetry": "Bu (⊥ b)", "relative_intensity": 63, "raman_active": false, "kinetic_energy": "O 83%, Nb 17%", "motion": "stretches Nb–O"}, {"frequency_cm-1": 685, "symmetry": "Ag", "relative_intensity": null, "raman_active": true, "kinetic_energy": "O 96%", "motion": "stretches Nb–O"}, {"frequency_cm-1": 759, "symmetry": "Ag", "relative_intensity": null, "raman_active": true, "kinetic_energy": "O 100%", "motion": "stretches Nb–O"}]}, "ground_state": {"method": "r²SCAN", "program": "dft", "energy_above_hull_meV_per_atom": 17, "magnetic_order": "antiferromagnetic"}, "notes_on_the_results": {"notes": ["The second strongest line, at 377 cm⁻¹, is 89% as strong as the strongest, so a small error could make them change places.", "The Born charges, as means over directions and each element's atoms, are 3.86 for Y, 4.97 for Nb and −2.44 for O.", "The remaining notes are on the crystal's structure and ground state.", "Where a spin is spread over several atoms, as here, the gap in r²SCAN was typically about half of HSE06's in our tests."]}, "run_times": {"this_property": ["r²SCAN finite-difference Γ-point phonons with their ground state (38 atoms, 60 k-points, spin-polarised): 97 min on 16 vCPUs (AMD EPYC).", "r²SCAN single point with Berry-phase polarisation, 58 runs (38 atoms, 120 k-points, spin-polarised): 6.7 to 14 min each on 16 vCPUs (AMD EPYC), summing to 8.1 h.", "HSE06 single point (38 atoms, 18 k-points, spin-polarised): 26 min on 16 vCPUs (AMD EPYC).", "HSE06 DFPT permittivity and Born charges with their ground state (38 atoms, 18 k-points, spin-polarised): 63 min on 32 vCPUs (AMD EPYC).", "Together these used 197 vCPU-hours."]}}